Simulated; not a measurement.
{"material": "amorphous Si₀.₅Zr₀.₅O₁.₄₅N₀.₃₆ on GaN", "family": "amorphous insulators on GaN and silicon carbide", "design": {"channel": "GaN", "host": "Zr", "guest": "Si", "share": 0.5, "nitrogen": 0.2}, "what": "one periodic stack of amorphous Si₀.₅Zr₀.₅O₁.₄₅N₀.₃₆ and GaN(0001), with two interfaces", "formula": "Ga120Zr20H18N136O65Si20", "method": "Quenched from the melt with the learned potential PET-MAD, and partly relaxed in r²SCAN with the channel's inner planes held. The barriers use this stack's line-up, HSE06 edges for the channel, and dielectric-dependent PBE0 edges for the vibrating glass. The channel is two mirrored halves, whose backs are capped with hydrogen and face each other across a gap.", "check_against_measurements": {"summary": "Barriers for holes were compared with 18 photoemission values from three groups, mostly of simple oxides on GaN. A change of insulator within one group's values was 0.63 eV off, against 1.03 eV for predicting no change, but among the metal oxides alone it was hardly better than predicting no change. Barriers for electrons failed the same check (1.6 eV off, no better than no change), and oxynitrides, the interface's own dipole and the other properties are unchecked.", "properties": {"barrier for holes": {"bar": "missed, with an error in a change of 0.63 eV, where 0.5 was allowed and predicting no change gives 1.03", "least_change_taken_as_resolved": "0.65 eV"}}, "failed": {"barrier for electrons": "an error in a change of 1.63 eV, against a bar of 0.50 and 1.60 for predicting no change"}}, "known_limit": "Against 12 measured cases on GaN and SiC, ten of this method's conduction edges were within about 0.8 eV, as often high as low. MgO's was about 3 eV too low, and that of an oxide of Al and Ti 1.5 eV too high. So a change in the barrier for electrons between insulators was no better than predicting none.", "caveats": ["By our own rule, a cell is partly crystallised if its cations' strongest Bragg peak is over half a perfect crystal's. Glassy ones have 0.15 to 0.4 of it, and some lie between.", "The hybrid's gaps of these glasses can miss those of real films by about 2 eV either way. Silica's is 9.9 eV against a measured 8.9 (Afanas'ev and Stesmans, 2000), and MgO's barriers on GaN are 2.3 eV for holes and 0.1 for electrons, against a measured 1.2 and 2.8 (Supardan and colleagues, 2019)."], "against_photoemission": "This very pair wasn't compared. In the check's SiO₂ on GaN, the barrier for holes is within 0.1 eV of the median of 2 series of measurements (whose values span 1.2 eV). In the check's ZrO₂ on GaN, the insulator's conduction edge over the channel's valence edge is 0.32 eV below one group's measured value, and the barrier for holes is 0.75 eV above one group's measured value. Nitrogen moves the valence edge, and this design may miss by another amount.", "quench_ps": 13.8, "partly_crystallised": false, "strongest_bragg_peak_of_the_cations": 0.221, "barriers_ev": {"electrons": 2.923, "holes": -0.323}, "r2scan_gap_at_one_k_point_ev": 0.729, "largest_force_left_ev_angstrom": 0.176, "structure_from_learned_potential": {"lattice_angstrom": [[9.567, 5.524, 0.0], [-9.567, 5.524, 0.0], [0.0, 0.0, 46.162]], "sites_fractional": [["Ga", 0.9963, 0.4902, 0.6058], ["Ga", 0.1628, 0.8328, 0.6075], ["Ga", 0.0029, 0.0026, 0.6083], ["Ga", 0.1709, 0.3347, 0.6071], ["Ga", 0.3283, 0.6657, 0.6106], ["Ga", 0.3398, 0.1703, 0.6043], ["Ga", 0.4964, 0.5042, 0.6141], ["Ga", 0.6634, 0.8359, 0.6071], ["Ga", 0.4986, 0.0013, 0.6043], ["Ga", 0.6682, 0.3361, 0.6061], ["Ga", 0.8332, 0.6643, 0.6091], ["Ga", 0.8312, 0.1636, 0.6051], ["N", 0.1617, 0.6626, 0.5945], ["N", 0.3299, 0.998, 0.5928], ["N", 0.1695, 0.1657, 0.5934], ["N", 0.3357, 0.505, 0.5951], ["N", 0.495, 0.8311, 0.5938], ["N", 0.5028, 0.3434, 0.5941], ["N", 0.6646, 0.6665, 0.5968], ["N", 0.834, 0.9974, 0.5935], ["N", 0.6667, 0.1668, 0.5924], ["N", 0.8353, 0.4996, 0.5935], ["N", 0.996, 0.8333, 0.5944], ["N", 0.0003, 0.3295, 0.5923], ["Ga", 0.1668, 0.6661, 0.5519], ["Ga", 0.3323, 0.9993, 0.5506], ["Ga", 0.1664, 0.1663, 0.5512], ["Ga", 0.3349, 0.5014, 0.5526], ["Ga", 0.4988, 0.832, 0.5514], ["Ga", 0.5008, 0.3365, 0.5517], ["Ga", 0.6656, 0.6654, 0.5529], ["Ga", 0.8338, 0.9992, 0.5512], ["Ga", 0.6671, 0.1671, 0.5505], ["Ga", 0.834, 0.5003, 0.5512], ["Ga", 0.9991, 0.8332, 0.5519], ["Ga", 0.0006, 0.3332, 0.5506], ["N", 0.0, 0.5, 0.5377], ["N", 0.1667, 0.8333, 0.5377], ["N", 0.0, 0.0, 0.5377], ["N", 0.1667, 0.3333, 0.5377], ["N", 0.3333, 0.6667, 0.5377], ["N", 0.3333, 0.1667, 0.5377], ["N", 0.5, 0.5, 0.5377], ["N", 0.6667, 0.8333, 0.5377], ["N", 0.5, 0.0, 0.5377], ["N", 0.6667, 0.3333, 0.5377], ["N", 0.8333, 0.6667, 0.5377], ["N", 0.8333, 0.1667, 0.5377], ["Ga", 0.0, 0.5, 0.4953], ["Ga", 0.1667, 0.8333, 0.4953], ["Ga", 0.0, 0.0, 0.4953], ["Ga", 0.1667, 0.3333, 0.4953], ["Ga", 0.3333, 0.6667, 0.4953], ["Ga", 0.3333, 0.1667, 0.4953], ["Ga", 0.5, 0.5, 0.4953], ["Ga", 0.6667, 0.8333, 0.4953], ["Ga", 0.5, 0.0, 0.4953], ["Ga", 0.6667, 0.3333, 0.4953], ["Ga", 0.8333, 0.6667, 0.4953], ["Ga", 0.8333, 0.1667, 0.4953], ["N", 0.1667, 0.6667, 0.4814], ["N", 0.3333, 1.0, 0.4814], ["N", 0.1667, 0.1667, 0.4814], ["N", 0.3333, 0.5, 0.4814], ["N", 0.5, 0.8333, 0.4814], ["N", 0.5, 0.3333, 0.4814], ["N", 0.6667, 0.6667, 0.4814], ["N", 0.8333, 1.0, 0.4814], ["N", 0.6667, 0.1667, 0.4814], ["N", 0.8333, 0.5, 0.4814], ["N", 0.0, 0.8333, 0.4814], ["N", 1.0, 0.3333, 0.4814], ["Ga", 0.1667, 0.6667, 0.439], ["Ga", 0.3333, 1.0, 0.439], ["Ga", 0.1667, 0.1667, 0.439], ["Ga", 0.3333, 0.5, 0.439], ["Ga", 0.5, 0.8333, 0.439], ["Ga", 0.5, 0.3333, 0.439], ["Ga", 0.6667, 0.6667, 0.439], ["Ga", 0.8333, 1.0, 0.439], ["Ga", 0.6667, 0.1667, 0.439], ["Ga", 0.8333, 0.5, 0.439], ["Ga", 0.0, 0.8333, 0.439], ["Ga", 1.0, 0.3333, 0.439], ["N", 0.0, 0.5, 0.4252], ["N", 0.1667, 0.8333, 0.4252], ["N", 0.0, 0.0, 0.4252], ["N", 0.1667, 0.3333, 0.4252], ["N", 0.3333, 0.6667, 0.4252], ["N", 0.3333, 0.1667, 0.4252], ["N", 0.5, 0.5, 0.4252], ["N", 0.6667, 0.8333, 0.4252], ["N", 0.5, 0.0, 0.4252], ["N", 0.6667, 0.3333, 0.4252], ["N", 0.8333, 0.6667, 0.4252], ["N", 0.8333, 0.1667, 0.4252], ["Ga", 0.0, 0.5, 0.3828], ["Ga", 0.1667, 0.8333, 0.3828], ["Ga", 0.0, 0.0, 0.3828], ["Ga", 0.1667, 0.3333, 0.3828], ["Ga", 0.3333, 0.6667, 0.3828], ["Ga", 0.3333, 0.1667, 0.3828], ["Ga", 0.5, 0.5, 0.3828], ["Ga", 0.6667, 0.8333, 0.3828], ["Ga", 0.5, 0.0, 0.3828], ["Ga", 0.6667, 0.3333, 0.3828], ["Ga", 0.8333, 0.6667, 0.3828], ["Ga", 0.8333, 0.1667, 0.3828], ["N", 0.1667, 0.6667, 0.3689], ["N", 0.3333, 1.0, 0.3689], ["N", 0.1667, 0.1667, 0.3689], ["N", 0.3333, 0.5, 0.3689], ["N", 0.5, 0.8333, 0.3689], ["N", 0.5, 0.3333, 0.3689], ["N", 0.6667, 0.6667, 0.3689], ["N", 0.8333, 1.0, 0.3689], ["N", 0.6667, 0.1667, 0.3689], ["N", 0.8333, 0.5, 0.3689], ["N", 0.0, 0.8333, 0.3689], ["N", 1.0, 0.3333, 0.3689], ["H", 0.3333, 1.0, 0.3468], ["H", 0.1667, 0.1667, 0.3468], ["H", 0.3333, 0.5, 0.3468], ["H", 0.5, 0.8333, 0.3468], ["H", 0.6667, 0.6667, 0.3468], ["H", 0.6667, 0.1667, 0.3468], ["H", 0.8333, 0.5, 0.3468], ["H", 0.0, 0.8333, 0.3468], ["H", 1.0, 0.3333, 0.3468], ["Ga", 0.9963, 0.4949, 0.9999], ["Ga", 0.1677, 0.8365, 0.9997], ["Ga", 0.9993, 0.0053, 0.0022], ["Ga", 0.1617, 0.329, 0.9989], ["Ga", 0.3344, 0.6692, 0.9999], ["Ga", 0.3267, 0.1668, 0.0006], ["Ga", 0.4966, 0.5028, 0.0062], ["Ga", 0.663, 0.8374, 0.0005], ["Ga", 0.4983, 0.0055, 0.0021], ["Ga", 0.669, 0.3367, 0.006], ["Ga", 0.8356, 0.6774, 0.9974], ["Ga", 0.829, 0.1688, 0.9977], ["N", 0.1635, 0.6648, 0.0122], ["N", 0.3303, 0.0027, 0.0156], ["N", 0.1648, 0.1682, 0.0155], ["N", 0.3278, 0.4973, 0.0141], ["N", 0.4991, 0.8379, 0.0147], ["N", 0.4994, 0.3355, 0.0133], ["N", 0.6654, 0.6689, 0.0133], ["N", 0.8289, 0.0032, 0.0143], ["N", 0.6702, 0.1724, 0.0152], ["N", 0.8327, 0.5094, 0.0129], ["N", 0.0007, 0.8363, 0.0137], ["N", 0.9977, 0.3292, 0.0141], ["Ga", 0.1664, 0.6667, 0.0556], ["Ga", 0.3325, 0.9999, 0.0569], ["Ga", 0.1662, 0.167, 0.0569], ["Ga", 0.3304, 0.4992, 0.0569], ["Ga", 0.5002, 0.8339, 0.0566], ["Ga", 0.4986, 0.332, 0.0575], ["Ga", 0.6687, 0.6687, 0.0567], ["Ga", 0.8328, 0.0012, 0.0563], ["Ga", 0.6681, 0.166, 0.0573], ["Ga", 0.8352, 0.5033, 0.0564], ["Ga", 0.0009, 0.8341, 0.0561], ["Ga", 0.9994, 0.3316, 0.056], ["N", 0.0, 0.5, 0.0701], ["N", 0.1667, 0.8333, 0.0701], ["N", 0.0, 0.0, 0.0701], ["N", 0.1667, 0.3333, 0.0701], ["N", 0.3333, 0.6667, 0.0701], ["N", 0.3333, 0.1667, 0.0701], ["N", 0.5, 0.5, 0.0701], ["N", 0.6667, 0.8333, 0.0701], ["N", 0.5, 0.0, 0.0701], ["N", 0.6667, 0.3333, 0.0701], ["N", 0.8333, 0.6667, 0.0701], ["N", 0.8333, 0.1667, 0.0701], ["Ga", 0.0, 0.5, 0.1125], ["Ga", 0.1667, 0.8333, 0.1125], ["Ga", 0.0, 0.0, 0.1125], ["Ga", 0.1667, 0.3333, 0.1125], ["Ga", 0.3333, 0.6667, 0.1125], ["Ga", 0.3333, 0.1667, 0.1125], ["Ga", 0.5, 0.5, 0.1125], ["Ga", 0.6667, 0.8333, 0.1125], ["Ga", 0.5, 0.0, 0.1125], ["Ga", 0.6667, 0.3333, 0.1125], ["Ga", 0.8333, 0.6667, 0.1125], ["Ga", 0.8333, 0.1667, 0.1125], ["N", 0.1667, 0.6667, 0.1264], ["N", 0.3333, 1.0, 0.1264], ["N", 0.1667, 0.1667, 0.1264], ["N", 0.3333, 0.5, 0.1264], ["N", 0.5, 0.8333, 0.1264], ["N", 0.5, 0.3333, 0.1264], ["N", 0.6667, 0.6667, 0.1264], ["N", 0.8333, 1.0, 0.1264], ["N", 0.6667, 0.1667, 0.1264], ["N", 0.8333, 0.5, 0.1264], ["N", 0.0, 0.8333, 0.1264], ["N", 1.0, 0.3333, 0.1264], ["Ga", 0.1667, 0.6667, 0.1688], ["Ga", 0.3333, 1.0, 0.1688], ["Ga", 0.1667, 0.1667, 0.1688], ["Ga", 0.3333, 0.5, 0.1688], ["Ga", 0.5, 0.8333, 0.1688], ["Ga", 0.5, 0.3333, 0.1688], ["Ga", 0.6667, 0.6667, 0.1688], ["Ga", 0.8333, 1.0, 0.1688], ["Ga", 0.6667, 0.1667, 0.1688], ["Ga", 0.8333, 0.5, 0.1688], ["Ga", 0.0, 0.8333, 0.1688], ["Ga", 1.0, 0.3333, 0.1688], ["N", 0.0, 0.5, 0.1827], ["N", 0.1667, 0.8333, 0.1827], ["N", 0.0, 0.0, 0.1827], ["N", 0.1667, 0.3333, 0.1827], ["N", 0.3333, 0.6667, 0.1827], ["N", 0.3333, 0.1667, 0.1827], ["N", 0.5, 0.5, 0.1827], ["N", 0.6667, 0.8333, 0.1827], ["N", 0.5, 0.0, 0.1827], ["N", 0.6667, 0.3333, 0.1827], ["N", 0.8333, 0.6667, 0.1827], ["N", 0.8333, 0.1667, 0.1827], ["Ga", 0.0, 0.5, 0.225], ["Ga", 0.1667, 0.8333, 0.225], ["Ga", 0.0, 0.0, 0.225], ["Ga", 0.1667, 0.3333, 0.225], ["Ga", 0.3333, 0.6667, 0.225], ["Ga", 0.3333, 0.1667, 0.225], ["Ga", 0.5, 0.5, 0.225], ["Ga", 0.6667, 0.8333, 0.225], ["Ga", 0.5, 0.0, 0.225], ["Ga", 0.6667, 0.3333, 0.225], ["Ga", 0.8333, 0.6667, 0.225], ["Ga", 0.8333, 0.1667, 0.225], ["N", 0.1667, 0.6667, 0.2389], ["N", 0.3333, 1.0, 0.2389], ["N", 0.1667, 0.1667, 0.2389], ["N", 0.3333, 0.5, 0.2389], ["N", 0.5, 0.8333, 0.2389], ["N", 0.5, 0.3333, 0.2389], ["N", 0.6667, 0.6667, 0.2389], ["N", 0.8333, 1.0, 0.2389], ["N", 0.6667, 0.1667, 0.2389], ["N", 0.8333, 0.5, 0.2389], ["N", 0.0, 0.8333, 0.2389], ["N", 1.0, 0.3333, 0.2389], ["H", 0.3333, 1.0, 0.261], ["H", 0.1667, 0.1667, 0.261], ["H", 0.3333, 0.5, 0.261], ["H", 0.5, 0.8333, 0.261], ["H", 0.6667, 0.6667, 0.261], ["H", 0.6667, 0.1667, 0.261], ["H", 0.8333, 0.5, 0.261], ["H", 0.0, 0.8333, 0.261], ["H", 1.0, 0.3333, 0.261], ["Si", 0.8017, 0.4191, 0.8345], ["Zr", 0.5306, 0.9874, 0.7809], ["O", 0.6031, 0.4306, 0.8938], ["N", 0.8374, 0.3123, 0.7198], ["O", 0.5486, 0.7654, 0.6988], ["O", 0.6835, 0.8335, 0.9604], ["O", 0.1265, 0.33, 0.8632], ["O", 0.6702, 0.7146, 0.7409], ["O", 0.9199, 0.4069, 0.9659], ["O", 0.6174, 0.1656, 0.7605], ["N", 0.3133, 0.1582, 0.96], ["Zr", 0.467, 0.0326, 0.8822], ["O", 0.9947, 0.2245, 0.7462], ["Zr", 0.3065, 0.718, 0.8591], ["N", 0.5151, 0.163, 0.6937], ["O", 0.8611, 0.9315, 0.9155], ["Zr", 0.4948, 0.7542, 0.9287], ["O", 0.8571, 0.1688, 0.6449], ["O", 0.3727, 0.5675, 0.7318], ["O", 0.2989, 0.2428, 0.8474], ["O", 0.5252, 0.9002, 0.8608], ["O", 0.8516, 0.7307, 0.9587], ["Si", 0.9642, 0.8945, 0.7965], ["O", 0.986, 0.2204, 0.6899], ["O", 0.1219, 0.3192, 0.7949], ["Zr", 0.4537, 0.2527, 0.8215], ["O", 0.2907, 0.5935, 0.8264], ["Si", 0.2761, 0.2662, 0.9399], ["Zr", 0.6689, 0.5742, 0.7717], ["N", 0.5006, 0.0528, 0.9637], ["Zr", 0.937, 0.2941, 0.8644], ["Zr", 0.4738, 0.8533, 0.6696], ["Zr", 0.887, 0.9172, 0.8702], ["O", 0.4272, 0.4112, 0.9361], ["O", 0.226, 0.2198, 0.761], ["Zr", 0.0364, 0.7403, 0.8493], ["O", 0.8496, 0.5821, 0.8377], ["O", 0.3737, 0.0412, 0.8044], ["Si", 0.2403, 0.8838, 0.7938], ["Zr", 0.1622, 0.7836, 0.9085], ["N", 0.315, 0.3073, 0.7035], ["N", 0.6232, 0.2013, 0.9142], ["O", 0.1042, 0.8913, 0.7842], ["O", 0.1748, 0.7544, 0.818], ["O", 0.0893, 0.6117, 0.9335], ["O", 0.3644, 0.1165, 0.7378], ["Si", 0.9557, 0.4598, 0.9326], ["O", 0.7819, 0.492, 0.7516], ["O", 0.0028, 0.4485, 0.6497], ["N", 0.9616, 0.0331, 0.7862], ["O", 0.9855, 0.8932, 0.8338], ["Zr", 0.3155, 0.7046, 0.7375], ["N", 0.2674, 0.8773, 0.8683], ["Si", 0.3546, 0.0357, 0.7069], ["O", 0.4967, 0.0283, 0.645], ["Zr", 0.9594, 0.5145, 0.7319], ["Zr", 0.11, 0.6539, 0.6674], ["O", 0.2167, 0.0181, 0.6913], ["O", 0.6542, 0.3102, 0.6451], ["O", 0.1516, 0.6136, 0.7077], ["Zr", 0.4773, 0.5197, 0.6977], ["O", 0.8376, 0.6203, 0.647], ["O", 0.0944, 0.6186, 0.8735], ["O", 0.3825, 0.4546, 0.8827], ["Si", 0.8351, 0.8606, 0.9477], ["O", 0.3271, 0.9949, 0.9166], ["O", 0.1426, 0.8175, 0.6467], ["N", 0.9387, 0.3957, 0.8267], ["O", 0.479, 0.5168, 0.6541], ["N", 0.1817, 0.2083, 0.9073], ["N", 0.7782, 0.0055, 0.7142], ["N", 0.1564, 0.3156, 0.6471], ["O", 0.9627, 0.0064, 0.9627], ["O", 0.5061, 0.3837, 0.7427], ["O", 0.7828, 0.1323, 0.9569], ["O", 0.0123, 0.0206, 0.6495], ["Si", 0.5184, 0.1801, 0.658], ["O", 0.5296, 0.4472, 0.8001], ["Si", 0.3434, 0.0277, 0.9509], ["O", 0.3861, 0.6731, 0.9631], ["O", 0.3352, 0.7199, 0.9032], ["Si", 0.8862, 0.1857, 0.72], ["Si", 0.6984, 0.3603, 0.9001], ["O", 0.8255, 0.4725, 0.9202], ["Zr", 0.6355, 0.2913, 0.7298], ["N", 0.3274, 0.8368, 0.7711], ["Si", 0.0048, 0.2989, 0.6577], ["Si", 0.6348, 0.098, 0.9394], ["Zr", 0.9982, 0.1759, 0.9316], ["Si", 0.8078, 0.6382, 0.6806], ["O", 0.7772, 0.3585, 0.8694], ["N", 0.1548, 0.2937, 0.959], ["O", 0.1116, 0.561, 0.7622], ["Zr", 0.2135, 0.182, 0.6696], ["O", 0.4981, 0.1837, 0.8581], ["O", 0.55, 0.8633, 0.7499], ["O", 0.8284, 0.7396, 0.7902], ["N", 0.8303, 0.0768, 0.8623], ["O", 0.6633, 0.3245, 0.8165], ["O", 0.3746, 0.1833, 0.6454], ["Zr", 0.8332, 0.9676, 0.6717], ["Si", 0.2491, 0.3014, 0.8741], ["Si", 0.0697, 0.1869, 0.7729], ["O", 0.9373, 0.6294, 0.697], ["O", 0.658, 0.8827, 0.6466], ["Si", 0.6531, 0.8419, 0.7278], ["O", 0.5877, 0.9591, 0.9192], ["N", 0.3165, 0.6958, 0.6514], ["Zr", 0.1226, 0.4889, 0.803], ["O", 0.6641, 0.5182, 0.6957], ["O", 0.2099, 0.8734, 0.9608], ["O", 0.8172, 0.7897, 0.6839], ["O", 0.6477, 0.9773, 0.8126], ["O", 0.5879, 0.6545, 0.9118], ["Si", 0.5063, 0.49, 0.9056], ["O", 0.3624, 0.8875, 0.7054], ["Si", 0.3419, 0.257, 0.7367], ["O", 0.0022, 0.8102, 0.8886], ["O", 0.9645, 0.3339, 0.9132], ["O", 0.7061, 0.8154, 0.8513], ["Si", 0.6782, 0.9476, 0.8452]]}, "structure_after_r2scan": {"lattice_angstrom": [[9.567, 5.524, 0.0], [-9.567, 5.524, 0.0], [0.0, 0.0, 46.162]], "sites_fractional": [["Ga", 0.9971, 0.4881, 0.6062], ["Ga", 0.165, 0.8322, 0.6077], ["Ga", 0.0038, 0.0011, 0.6083], ["Ga", 0.1728, 0.3336, 0.6072], ["Ga", 0.3288, 0.6644, 0.6108], ["Ga", 0.3406, 0.1689, 0.6044], ["Ga", 0.4983, 0.5034, 0.614], ["Ga", 0.6651, 0.8348, 0.607], ["Ga", 0.5001, 0.9999, 0.604], ["Ga", 0.6684, 0.3342, 0.6059], ["Ga", 0.8368, 0.6622, 0.6095], ["Ga", 0.8326, 0.1627, 0.6053], ["N", 0.1618, 0.661, 0.5944], ["N", 0.3315, 0.9973, 0.5926], ["N", 0.1707, 0.1642, 0.5933], ["N", 0.3376, 0.5043, 0.595], ["N", 0.4963, 0.8299, 0.5936], ["N", 0.5035, 0.3419, 0.5939], ["N", 0.6684, 0.6658, 0.5969], ["N", 0.8356, 0.997, 0.5933], ["N", 0.6683, 0.1657, 0.5922], ["N", 0.836, 0.4974, 0.5934], ["N", 0.9978, 0.8319, 0.5944], ["N", 0.0016, 0.3284, 0.5923], ["Ga", 0.1666, 0.6658, 0.5521], ["Ga", 0.3322, 0.9992, 0.5507], ["Ga", 0.1665, 0.1662, 0.5513], ["Ga", 0.3352, 0.5015, 0.5527], ["Ga", 0.4988, 0.8317, 0.5515], ["Ga", 0.5008, 0.3364, 0.5518], ["Ga", 0.6662, 0.6652, 0.5532], ["Ga", 0.8339, 0.9993, 0.5514], ["Ga", 0.6673, 0.167, 0.5506], ["Ga", 0.8342, 0.5002, 0.5514], ["Ga", 0.9992, 0.8331, 0.5521], ["Ga", 0.0007, 0.3332, 0.5508], ["N", 0.0, 0.5, 0.5377], ["N", 0.1667, 0.8333, 0.5377], ["N", 0.0, 0.0, 0.5377], ["N", 0.1667, 0.3333, 0.5377], ["N", 0.3333, 0.6667, 0.5377], ["N", 0.3333, 0.1667, 0.5377], ["N", 0.5, 0.5, 0.5377], ["N", 0.6667, 0.8333, 0.5377], ["N", 0.5, 0.0, 0.5377], ["N", 0.6667, 0.3333, 0.5377], ["N", 0.8333, 0.6667, 0.5377], ["N", 0.8333, 0.1667, 0.5377], ["Ga", 0.0, 0.5, 0.4953], ["Ga", 0.1667, 0.8333, 0.4953], ["Ga", 0.0, 0.0, 0.4953], ["Ga", 0.1667, 0.3333, 0.4953], ["Ga", 0.3333, 0.6667, 0.4953], ["Ga", 0.3333, 0.1667, 0.4953], ["Ga", 0.5, 0.5, 0.4953], ["Ga", 0.6667, 0.8333, 0.4953], ["Ga", 0.5, 0.0, 0.4953], ["Ga", 0.6667, 0.3333, 0.4953], ["Ga", 0.8333, 0.6667, 0.4953], ["Ga", 0.8333, 0.1667, 0.4953], ["N", 0.1667, 0.6667, 0.4814], ["N", 0.3333, 1.0, 0.4814], ["N", 0.1667, 0.1667, 0.4814], ["N", 0.3333, 0.5, 0.4814], ["N", 0.5, 0.8333, 0.4814], ["N", 0.5, 0.3333, 0.4814], ["N", 0.6667, 0.6667, 0.4814], ["N", 0.8333, 1.0, 0.4814], ["N", 0.6667, 0.1667, 0.4814], ["N", 0.8333, 0.5, 0.4814], ["N", 0.0, 0.8333, 0.4814], ["N", 1.0, 0.3333, 0.4814], ["Ga", 0.1667, 0.6667, 0.439], ["Ga", 0.3333, 1.0, 0.439], ["Ga", 0.1667, 0.1667, 0.439], ["Ga", 0.3333, 0.5, 0.439], ["Ga", 0.5, 0.8333, 0.439], ["Ga", 0.5, 0.3333, 0.439], ["Ga", 0.6667, 0.6667, 0.439], ["Ga", 0.8333, 1.0, 0.439], ["Ga", 0.6667, 0.1667, 0.439], ["Ga", 0.8333, 0.5, 0.439], ["Ga", 0.0, 0.8333, 0.439], ["Ga", 1.0, 0.3333, 0.439], ["N", 0.0, 0.5, 0.4252], ["N", 0.1667, 0.8333, 0.4252], ["N", 0.0, 0.0, 0.4252], ["N", 0.1667, 0.3333, 0.4252], ["N", 0.3333, 0.6667, 0.4252], ["N", 0.3333, 0.1667, 0.4252], ["N", 0.5, 0.5, 0.4252], ["N", 0.6667, 0.8333, 0.4252], ["N", 0.5, 0.0, 0.4252], ["N", 0.6667, 0.3333, 0.4252], ["N", 0.8333, 0.6667, 0.4252], ["N", 0.8333, 0.1667, 0.4252], ["Ga", 0.0, 0.5, 0.3828], ["Ga", 0.1667, 0.8333, 0.3828], ["Ga", 0.0, 0.0, 0.3828], ["Ga", 0.1667, 0.3333, 0.3828], ["Ga", 0.3333, 0.6667, 0.3828], ["Ga", 0.3333, 0.1667, 0.3828], ["Ga", 0.5, 0.5, 0.3828], ["Ga", 0.6667, 0.8333, 0.3828], ["Ga", 0.5, 0.0, 0.3828], ["Ga", 0.6667, 0.3333, 0.3828], ["Ga", 0.8333, 0.6667, 0.3828], ["Ga", 0.8333, 0.1667, 0.3828], ["N", 0.1667, 0.6667, 0.3689], ["N", 0.3333, 1.0, 0.3689], ["N", 0.1667, 0.1667, 0.3689], ["N", 0.3333, 0.5, 0.3689], ["N", 0.5, 0.8333, 0.3689], ["N", 0.5, 0.3333, 0.3689], ["N", 0.6667, 0.6667, 0.3689], ["N", 0.8333, 1.0, 0.3689], ["N", 0.6667, 0.1667, 0.3689], ["N", 0.8333, 0.5, 0.3689], ["N", 0.0, 0.8333, 0.3689], ["N", 1.0, 0.3333, 0.3689], ["H", 0.3333, 1.0, 0.3468], ["H", 0.1667, 0.1667, 0.3468], ["H", 0.3333, 0.5, 0.3468], ["H", 0.5, 0.8333, 0.3468], ["H", 0.6667, 0.6667, 0.3468], ["H", 0.6667, 0.1667, 0.3468], ["H", 0.8333, 0.5, 0.3468], ["H", 0.0, 0.8333, 0.3468], ["H", 1.0, 0.3333, 0.3468], ["Ga", 0.9976, 0.4938, 0.9992], ["Ga", 0.1682, 0.8358, 0.9998], ["Ga", 0.0004, 0.0056, 0.0022], ["Ga", 0.1634, 0.3283, 0.9983], ["Ga", 0.3353, 0.6686, 0.9992], ["Ga", 0.3279, 0.1643, 0.0005], ["Ga", 0.4971, 0.5034, 0.0048], ["Ga", 0.6637, 0.8373, 0.0002], ["Ga", 0.4989, 0.0036, 0.0012], ["Ga", 0.6695, 0.3371, 0.0052], ["Ga", 0.8367, 0.6778, 0.9973], ["Ga", 0.829, 0.1683, 0.9967], ["N", 0.1643, 0.6639, 0.0122], ["N", 0.3324, 0.0015, 0.0157], ["N", 0.1666, 0.1676, 0.0155], ["N", 0.3288, 0.4973, 0.0141], ["N", 0.4998, 0.8366, 0.0145], ["N", 0.5003, 0.3362, 0.0134], ["N", 0.6661, 0.6687, 0.0132], ["N", 0.8295, 0.0032, 0.0142], ["N", 0.6698, 0.172, 0.0146], ["N", 0.8343, 0.5091, 0.0126], ["N", 0.0015, 0.8365, 0.0139], ["N", 0.9982, 0.3279, 0.0138], ["Ga", 0.1665, 0.6664, 0.0553], ["Ga", 0.3329, 0.9998, 0.0567], ["Ga", 0.1664, 0.167, 0.0567], ["Ga", 0.3306, 0.4991, 0.0564], ["Ga", 0.5001, 0.8338, 0.0562], ["Ga", 0.4988, 0.3325, 0.0571], ["Ga", 0.6683, 0.6684, 0.0563], ["Ga", 0.8327, 0.0014, 0.056], ["Ga", 0.668, 0.1658, 0.0567], ["Ga", 0.8354, 0.5033, 0.056], ["Ga", 0.0009, 0.8342, 0.0559], ["Ga", 0.9995, 0.3312, 0.0555], ["N", 0.0, 0.5, 0.0701], ["N", 0.1667, 0.8333, 0.0701], ["N", 0.0, 0.0, 0.0701], ["N", 0.1667, 0.3333, 0.0701], ["N", 0.3333, 0.6667, 0.0701], ["N", 0.3333, 0.1667, 0.0701], ["N", 0.5, 0.5, 0.0701], ["N", 0.6667, 0.8333, 0.0701], ["N", 0.5, 0.0, 0.0701], ["N", 0.6667, 0.3333, 0.0701], ["N", 0.8333, 0.6667, 0.0701], ["N", 0.8333, 0.1667, 0.0701], ["Ga", 0.0, 0.5, 0.1125], ["Ga", 0.1667, 0.8333, 0.1125], ["Ga", 0.0, 0.0, 0.1125], ["Ga", 0.1667, 0.3333, 0.1125], ["Ga", 0.3333, 0.6667, 0.1125], ["Ga", 0.3333, 0.1667, 0.1125], ["Ga", 0.5, 0.5, 0.1125], ["Ga", 0.6667, 0.8333, 0.1125], ["Ga", 0.5, 0.0, 0.1125], ["Ga", 0.6667, 0.3333, 0.1125], ["Ga", 0.8333, 0.6667, 0.1125], ["Ga", 0.8333, 0.1667, 0.1125], ["N", 0.1667, 0.6667, 0.1264], ["N", 0.3333, 1.0, 0.1264], ["N", 0.1667, 0.1667, 0.1264], ["N", 0.3333, 0.5, 0.1264], ["N", 0.5, 0.8333, 0.1264], ["N", 0.5, 0.3333, 0.1264], ["N", 0.6667, 0.6667, 0.1264], ["N", 0.8333, 1.0, 0.1264], ["N", 0.6667, 0.1667, 0.1264], ["N", 0.8333, 0.5, 0.1264], ["N", 0.0, 0.8333, 0.1264], ["N", 1.0, 0.3333, 0.1264], ["Ga", 0.1667, 0.6667, 0.1688], ["Ga", 0.3333, 1.0, 0.1688], ["Ga", 0.1667, 0.1667, 0.1688], ["Ga", 0.3333, 0.5, 0.1688], ["Ga", 0.5, 0.8333, 0.1688], ["Ga", 0.5, 0.3333, 0.1688], ["Ga", 0.6667, 0.6667, 0.1688], ["Ga", 0.8333, 1.0, 0.1688], ["Ga", 0.6667, 0.1667, 0.1688], ["Ga", 0.8333, 0.5, 0.1688], ["Ga", 0.0, 0.8333, 0.1688], ["Ga", 1.0, 0.3333, 0.1688], ["N", 0.0, 0.5, 0.1827], ["N", 0.1667, 0.8333, 0.1827], ["N", 0.0, 0.0, 0.1827], ["N", 0.1667, 0.3333, 0.1827], ["N", 0.3333, 0.6667, 0.1827], ["N", 0.3333, 0.1667, 0.1827], ["N", 0.5, 0.5, 0.1827], ["N", 0.6667, 0.8333, 0.1827], ["N", 0.5, 0.0, 0.1827], ["N", 0.6667, 0.3333, 0.1827], ["N", 0.8333, 0.6667, 0.1827], ["N", 0.8333, 0.1667, 0.1827], ["Ga", 0.0, 0.5, 0.225], ["Ga", 0.1667, 0.8333, 0.225], ["Ga", 0.0, 0.0, 0.225], ["Ga", 0.1667, 0.3333, 0.225], ["Ga", 0.3333, 0.6667, 0.225], ["Ga", 0.3333, 0.1667, 0.225], ["Ga", 0.5, 0.5, 0.225], ["Ga", 0.6667, 0.8333, 0.225], ["Ga", 0.5, 0.0, 0.225], ["Ga", 0.6667, 0.3333, 0.225], ["Ga", 0.8333, 0.6667, 0.225], ["Ga", 0.8333, 0.1667, 0.225], ["N", 0.1667, 0.6667, 0.2389], ["N", 0.3333, 1.0, 0.2389], ["N", 0.1667, 0.1667, 0.2389], ["N", 0.3333, 0.5, 0.2389], ["N", 0.5, 0.8333, 0.2389], ["N", 0.5, 0.3333, 0.2389], ["N", 0.6667, 0.6667, 0.2389], ["N", 0.8333, 1.0, 0.2389], ["N", 0.6667, 0.1667, 0.2389], ["N", 0.8333, 0.5, 0.2389], ["N", 0.0, 0.8333, 0.2389], ["N", 1.0, 0.3333, 0.2389], ["H", 0.3333, 1.0, 0.261], ["H", 0.1667, 0.1667, 0.261], ["H", 0.3333, 0.5, 0.261], ["H", 0.5, 0.8333, 0.261], ["H", 0.6667, 0.6667, 0.261], ["H", 0.6667, 0.1667, 0.261], ["H", 0.8333, 0.5, 0.261], ["H", 0.0, 0.8333, 0.261], ["H", 1.0, 0.3333, 0.261], ["Si", 0.8164, 0.421, 0.8342], ["Zr", 0.5347, 0.9843, 0.7787], ["O", 0.6076, 0.4322, 0.8926], ["N", 0.8437, 0.3088, 0.7179], ["O", 0.5567, 0.7641, 0.6973], ["O", 0.6838, 0.8351, 0.9602], ["O", 0.111, 0.2914, 0.8649], ["O", 0.6691, 0.7033, 0.7388], ["O", 0.9279, 0.4071, 0.965], ["O", 0.6257, 0.1626, 0.7584], ["N", 0.3205, 0.1544, 0.9603], ["Zr", 0.4616, 0.0244, 0.8819], ["O", 0.0018, 0.2246, 0.7456], ["Zr", 0.3009, 0.7082, 0.8581], ["N", 0.5166, 0.1577, 0.6931], ["O", 0.8636, 0.9323, 0.9159], ["Zr", 0.4939, 0.7553, 0.928], ["O", 0.859, 0.1678, 0.645], ["O", 0.3776, 0.5631, 0.7297], ["O", 0.3078, 0.2367, 0.8482], ["O", 0.512, 0.894, 0.8575], ["O", 0.8508, 0.7314, 0.9588], ["Si", 0.9566, 0.8853, 0.7973], ["O", 0.9904, 0.2121, 0.6895], ["O", 0.1205, 0.3036, 0.7955], ["Zr", 0.4628, 0.2501, 0.8218], ["O", 0.2841, 0.5611, 0.8311], ["Si", 0.2865, 0.265, 0.9406], ["Zr", 0.6686, 0.5637, 0.7708], ["N", 0.4958, 0.0334, 0.962], ["Zr", 0.9264, 0.2693, 0.8639], ["Zr", 0.4746, 0.8498, 0.6693], ["Zr", 0.8548, 0.8843, 0.871], ["O", 0.4382, 0.4106, 0.9364], ["O", 0.2362, 0.2255, 0.7598], ["Zr", 0.0563, 0.766, 0.8448], ["O", 0.8801, 0.5875, 0.8344], ["O", 0.3845, 0.035, 0.8041], ["Si", 0.2532, 0.8742, 0.7956], ["Zr", 0.1491, 0.7782, 0.906], ["N", 0.3243, 0.307, 0.7024], ["N", 0.6205, 0.1987, 0.9138], ["O", 0.1004, 0.8646, 0.7976], ["O", 0.2065, 0.7403, 0.8183], ["O", 0.0933, 0.6064, 0.9309], ["O", 0.3724, 0.1173, 0.7376], ["Si", 0.9593, 0.455, 0.9313], ["O", 0.7876, 0.487, 0.7507], ["O", 0.0074, 0.4464, 0.6495], ["N", 0.9754, 0.0195, 0.7803], ["O", 0.9585, 0.8901, 0.8342], ["Zr", 0.3145, 0.6955, 0.737], ["N", 0.2603, 0.8815, 0.8664], ["Si", 0.3576, 0.0321, 0.707], ["O", 0.4973, 0.0244, 0.6443], ["Zr", 0.9658, 0.508, 0.7323], ["Zr", 0.1079, 0.6519, 0.6673], ["O", 0.2182, 0.0158, 0.6922], ["O", 0.6539, 0.3065, 0.6447], ["O", 0.1544, 0.6097, 0.7073], ["Zr", 0.4883, 0.5201, 0.6976], ["O", 0.8577, 0.6192, 0.6471], ["O", 0.0969, 0.6271, 0.8719], ["O", 0.3774, 0.4454, 0.8835], ["Si", 0.8365, 0.8633, 0.9481], ["O", 0.3195, 0.9865, 0.9161], ["O", 0.1515, 0.8198, 0.6467], ["N", 0.9409, 0.3778, 0.8268], ["O", 0.487, 0.5186, 0.6537], ["N", 0.1927, 0.2017, 0.9086], ["N", 0.782, 0.0007, 0.7141], ["N", 0.1591, 0.3112, 0.6468], ["O", 0.9659, 0.0079, 0.963], ["O", 0.5155, 0.3852, 0.7408], ["O", 0.7814, 0.1301, 0.9567], ["O", 0.0108, 0.0154, 0.649], ["Si", 0.5184, 0.1755, 0.6575], ["O", 0.5258, 0.436, 0.7985], ["Si", 0.3403, 0.0174, 0.9503], ["O", 0.3871, 0.6674, 0.9627], ["O", 0.3411, 0.7308, 0.9023], ["Si", 0.891, 0.1807, 0.7197], ["Si", 0.6998, 0.3572, 0.8992], ["O", 0.8274, 0.4669, 0.9196], ["Zr", 0.6422, 0.289, 0.7282], ["N", 0.3264, 0.8391, 0.768], ["Si", 0.0083, 0.2952, 0.6578], ["Si", 0.6353, 0.0937, 0.9381], ["Zr", 0.0113, 0.1756, 0.9303], ["Si", 0.8157, 0.6341, 0.6804], ["O", 0.7843, 0.3596, 0.8689], ["N", 0.1641, 0.2947, 0.9586], ["O", 0.1191, 0.5514, 0.7624], ["Zr", 0.2148, 0.1783, 0.6703], ["O", 0.5107, 0.1799, 0.8574], ["O", 0.5491, 0.8542, 0.7487], ["O", 0.8261, 0.7316, 0.7889], ["N", 0.8134, 0.0534, 0.861], ["O", 0.6749, 0.3336, 0.8162], ["O", 0.3742, 0.1791, 0.6452], ["Zr", 0.8329, 0.9623, 0.6715], ["Si", 0.25, 0.2879, 0.8749], ["Si", 0.0774, 0.1818, 0.7713], ["O", 0.945, 0.6309, 0.6979], ["O", 0.6594, 0.8823, 0.6459], ["Si", 0.6552, 0.8353, 0.7271], ["O", 0.5959, 0.9595, 0.9167], ["N", 0.3171, 0.6929, 0.6511], ["Zr", 0.1268, 0.4755, 0.8042], ["O", 0.6723, 0.5097, 0.6941], ["O", 0.2041, 0.8683, 0.9611], ["O", 0.8168, 0.782, 0.6822], ["O", 0.6452, 0.9605, 0.8099], ["O", 0.5864, 0.6541, 0.9104], ["Si", 0.5078, 0.4876, 0.9052], ["O", 0.3643, 0.8838, 0.7047], ["Si", 0.3507, 0.258, 0.7357], ["O", 0.991, 0.8015, 0.8859], ["O", 0.965, 0.3253, 0.9127], ["O", 0.6762, 0.7903, 0.8507], ["Si", 0.6632, 0.9305, 0.8434]]}, "definitions": "The barrier for holes is the channel's valence edge less the insulator's, and that for electrons is the insulator's conduction edge less the channel's. By our own rule, the glass's valence edge passes over one filled level for every 20 anions, which in oxides usually puts it 0.2 to 0.7 eV under the highest, and with nitrogen can put it further. Its conduction edge passes over up to as many empty levels that are spread over fewer than ten atoms.", "run_times": ["r²SCAN and HSE06 on the channel's crystal (4 atoms): 11 s on 16 vCPUs (Intel Xeon).", "melt, quench and vibrations of the glass with PET-MAD, 6 runs (107 atoms): 1,983 to 2,077 s each on 4 vCPUs (AMD EPYC).", "r²SCAN relaxation of the glass in the DFT code, 6 runs (107 atoms): 164 to 730 s each on 16 vCPUs (AMD EPYC, Intel Xeon).", "levels of the glass in the DFT code, once with HSE06 and twice with dielectric-dependent PBE0, 6 runs (107 atoms): 337 to 569 s each on 16 vCPUs (Intel Xeon).", "melt and quench of the insulator on the channel with PET-MAD, 10 runs (289 atoms): 852 to 2,166 s each on 16 vCPUs (AMD EPYC, Intel Xeon).", "r²SCAN relaxation of the stack in the DFT code, 10 runs (379 atoms): 428 to 929 s each on 16 vCPUs (Intel Xeon)."]}